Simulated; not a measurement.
{"formula": "TiV3C", "space_group": "Pnma", "property": "plasma frequency and Fermi velocity", "method": {"name": "r²SCAN", "program": "The DFT code and BoltzTraP2 26.3.1", "known_error": "In our tests on 28 metals, its plasma frequencies missed the measured ones by 13% in the median and were mostly too high, most of all in the magnets Fe and FeSn, at 1.7 and 2.6 times the measured."}, "notes": ["BoltzTraP2 interpolated the bands from 1010 irreducible k-points. The sums over the Fermi surface are at 300 K, without spin–orbit coupling. The plasma frequency is Drude's, unscreened. All electrons are taken to have one mean free path λ, which isn't calculated. Correlations that make electrons heavier are left out."], "values": {"plasma_frequency_eV": 2.79, "rms_fermi_velocity_1e5_m_per_s": 2.31, "resistivity_times_mean_free_path_1e-16_ohm_m2": 15.9, "lowest_plasma_frequency_eV": 1.51, "highest_plasma_frequency_eV": 3.75, "resistivity_times_mean_free_path_along_best_axis_1e-16_ohm_m2": 9.38, "resistivity_times_mean_free_path_along_worst_axis_1e-16_ohm_m2": 47.2}, "structure": {"cell": {"a": 7.647, "b": 3.038, "c": 10.35}, "sites": [["Ti", "4c", 0.1785, 0.25, 0.0224], ["V", "4c", 0.0524, 0.25, 0.42], ["V", "4c", 0.3464, 0.25, 0.2815], ["V", "4c", 0.4013, 0.25, 0.7299], ["C", "4c", 0.1397, 0.25, 0.6302]], "relaxed_in": "r²SCAN", "starting_structure": "a calculated one from the Alexandria database"}, "ground_state": {"method": "r²SCAN", "program": "dft", "energy_above_hull_meV_per_atom": 83, "magnetic_order": "none"}, "notes_on_the_results": {"notes": ["The plasma frequency is 3.75 eV along b, 2.66 along a and 1.51 along c, with a root mean square of 2.79. On their own k-mesh, these sums have 0.67 states per eV and atom at the Fermi level.", "The resistivity times λ is 9.38 × 10⁻¹⁶ Ω m² along b, 16.4 along a and 47.2 along c, with a harmonic mean of 15.9."]}, "run_times": {"this_property": ["r²SCAN single point with band energies, 8 runs (20 atoms, 180 k-points): from 13 s (bands at 69 k-points) to 36 s (bands at 320 k-points) on 16 vCPUs (AMD EPYC), summing to 3.7 min.", "BoltzTraP2, band interpolation and Boltzmann transport, 4 runs (20 atoms): from 6 s (14 bands, 69 irreducible k-points) to 15 s (15 bands, 1,010 irreducible k-points) on 4 vCPUs (AMD EPYC), summing to 34 s.", "Together these used 61 vCPU-minutes."]}}